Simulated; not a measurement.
{"formula": "Bi2Ga4O9", "space_group": "Pbam", "property": "the elastic constants, and the bulk, shear and Young's moduli", "method": {"name": "small strains, starting from the crystal as relaxed in AM05", "program": "VASP 6.6.1", "run_in": "AM05", "as_run": ["VASP strained the relaxed crystal, in AM05."], "in_general": "The cell is strained slightly along each independent direction, its atoms are relaxed, and the elastic constants are read from the stresses, in the ground state's own method and magnetic order. The moduli are Hill's means for a dense polycrystal at 0 K. They say how a perfect crystal gives at first, and nothing of when it yields or breaks. Our DFT code, VASP or ABINIT gives the forces and stresses, and our own scripts fit the constants to them. Outside our DFT code they also relax the atoms, and they correct VASP's stress for its cutoff."}, "notes": ["VASP strained the relaxed crystal, in AM05."], "values": {"bulk_modulus_in_GPa": 90, "shear_modulus_in_GPa": 51, "Young's_modulus_in_GPa": 129}, "structure": {"cell": {"a": 7.957, "b": 8.368, "c": 5.937}, "sites": [["Bi", "4g", 0.176, 0.3263, 0], ["Ga", "4e", 0, 0, 0.2582], ["Ga", "4h", 0.1482, 0.6632, 0.5], ["O", "2d", 0, 0.5, 0.5], ["O", "4g", 0.1497, 0.0652, 0], ["O", "4h", 0.1323, 0.0921, 0.5], ["O", "8i", 0.1272, 0.7912, 0.2425]], "relaxed_in": "AM05", "starting_structure": "a measured one from the Crystallography Open Database"}, "notes_on_the_results": {"notes": ["Elastic constants in GPa (atoms relaxed under strains of about 1%, x along a and y in the plane of a and b): C₁₁ = 124, C₁₂ = 64.7, C₁₃ = 51.1, C₂₂ = 145, C₂₃ = 59.9, C₃₃ = 199, C₄₄ = 61.5, C₅₅ = 38.6, C₆₆ = 69.9.", "A polycrystal, by Hill's mean: bulk modulus 89.8 GPa, shear modulus 51.3 GPa, Young's modulus 129 GPa, Poisson's ratio 0.26."]}, "run_times": {"this_calculation": ["The learned potential PET-OMat, finite-difference Hessian to precondition DFT's relaxation, 7 runs (30 atoms): 12 to 14 s each on 4 vCPUs (AMD EPYC), summing to 94 s.", "VASP, AM05 relaxation in a fixed cell for the elastic constants, 7 runs (30 atoms, 48 k-points): from 5.6 min (3 steps) to 9.8 min (4 steps) on 32 vCPUs, summing to 52 min.", "Together these used 28 vCPU-hours."]}}